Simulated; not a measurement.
{"formula": "PdBr2", "space_group": "C2/c", "property": "band gap under pressure", "method": {"name": "r²SCAN+rVV10, from cells of slightly less and more volume with the shape and atoms relaxed, at 0 K", "program": "dft", "known_error": "In our tests of r²SCAN on nine mostly stiff crystals without moments, the gap's dE/d ln V was on average 1.0 eV from the measured one and its dE/dP 7 meV per GPa, though a soft crystal's error per GPa can be many times that."}, "notes": ["Its molecules, chains or layers are only weakly bound to one another, so the modulus, and any slope per GPa, is rough.", "The remaining notes are on the crystal's structure and ground state.", "A real form can lie above another if it is made at high pressure or temperature. DFT can also misrank two forms, as r²SCAN puts rutile above anatase, and hcp Co above bcc."], "caution": "Some of these results are doubtful; see the notes after them.", "values": {"gap_slope_with_pressure_meV_per_GPa": -84.7, "gap_slope_with_log_volume_eV": 1.3, "least_direct_gap_slope_with_log_volume_eV": 0.85, "hydrostatic_bulk_modulus_GPa": 15.4}, "structure": {"cell": {"a": 12.845, "b": 3.918, "c": 6.519, "beta": 101.43}, "sites": [["Pd", "4a", 0, 0, 0], ["Br", "8f", 0.1327, 0.188, 0.3019]], "relaxed_in": "r²SCAN+rVV10", "starting_structure": "a measured one from the Crystallography Open Database"}, "ground_state": {"method": "r²SCAN+rVV10", "program": "dft", "energy_above_hull_meV_per_atom": 21, "band_gap_eV": 0.76, "magnetic_order": "none"}, "notes_on_the_results": {"notes": ["With 2% less and more volume (steps of 0.02 in ln V), and the shape and atoms relaxed, the pressure changes by +0.33 and −0.28 GPa, which is a bulk modulus of 15.4 GPa. Each 1% of volume changes a by 0.35%, b by 0.53% and c by 0.11%, and the angles too.", "The r²SCAN+rVV10 gap changes by −26 meV when squeezed and by +26 meV when stretched, so dE/d ln V is 1.30 eV and dE/dP is −84.7 meV per GPa.", "The least direct gap changes by −16 meV when squeezed and by +18 meV when stretched, so its dE/d ln V is 0.85 eV and its dE/dP is −55.3 meV per GPa.", "A slope of under 1 eV in the volume is within the method's error, so even its sign is unsure.", "The remaining notes are on the crystal's structure and ground state.", "The crystal lies 21 meV per atom above another structure of this formula, one built by analogy with a form of PdI₂, in space group P2_1/c.", "In our tests on compounds of Rh, Ir, Pd, Pt or Au with oxygen or a halogen, so narrow a gap in r²SCAN+rVV10 was typically 45 to 65% narrower than HSE06's, which may itself be too wide."]}, "run_times": {"this_property": ["r²SCAN+rVV10 relaxation in a fixed cell, 9 runs (6 atoms, 240 k-points): from 6 s (1 step) to 12 s (4 steps) on 16 vCPUs (AMD EPYC), summing to 73 s.", "r²SCAN+rVV10 single point with band energies, 3 runs (6 atoms, 128 k-points): from 14 s (bands at 45 k-points) to 17 s (bands at 77 k-points) on 4 vCPUs (AMD EPYC), summing to 45 s.", "Together these used 22 vCPU-minutes."]}}